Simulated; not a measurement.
{"formula": "ZnTe", "space_group": "F-43m", "property": "a dopant's or impurity's charge states, levels and formation energy", "of": {"defect": "Nb on Zn's site"}, "series": ["Guests on Zn's site in ZnTe (F-43m)", "Nb on Zn's site in different crystals"], "results": {"r²SCAN+rVV10": {"method": {"name": "r²SCAN+rVV10 supercell at one k-point, searched from several starting structures in PBEsol, with more supplied afterwards, corrected for its size, and set against HSE06's band edges, with the energies of the states that are stable or nearly so from a larger supercell of 128 atoms", "program": "VASP 6.6.1 for the supercells and the alignment of the band edges, and our DFT code for the host's permittivities, gap in HSE06 and competing phases, with our own scripts for the search, the relaxations and the size correction", "known_error": "As it's run here, against 33 measured levels of 4d and 5d metals on a site (21 in Si or Ge), this method was 0.18 eV off on average, or 14% of the gap (35% at worst), and mostly too high, where guessing mid-gap is 26% off. Any that it didn't find in the gap (5) count as at its edge. That passed our mark. The tests of the method as it's run here weren't blind: the calculation, and our rules for which values count, were refined after results on those cases had been seen, though nothing was fitted to them. Formation energies were checked only for 8 interstitial 3d metals in Si, and were 0.43 eV (16%) from measured ones on average, and mostly too low.", "formation_energies": "They are VASP's, all lowered by 0.01 eV, which is our DFT code's difference from it on single points at a charge of +1, each with its own elements. That is because VASP's PAW files here are lighter."}, "values": {"host_band_gap_in_HSE06_eV": 2.32, "stable_charges": [1, 0, -1], "transition_levels": [{"charges": "+1/0", "above_valence_band_eV": 1.46, "below_conduction_band_eV": 0.87}, {"charges": "0/-1", "above_valence_band_eV": 2.05, "below_conduction_band_eV": 0.27}], "formation_energy_with_fermi_level_at_valence_band_top_eV": {"+3": 1.38, "+2": 1.04, "+1": 1.01, "0": 2.47, "-1": 4.52, "-2": 6.88, "-3": 9.23}, "formation_energy_with_fermi_level_in_mid_gap_eV": 2.17, "growth_for_these_energies": {"favours_the_defect": "most", "chemical_potentials_from_elements_at_0_K_eV": {"Nb": -0.22, "Zn": -0.25}, "in_equilibrium_with": ["solid NbZn₂ from the Materials Project", "solid Nb₃Te₄ from the Materials Project"]}, "unpaired_electrons": {"+1": 2, "0": 3, "-1": 2}, "capture_of_a_carrier": {"charge_before": 0, "captures": "hole", "zero_phonon_line_eV": 1.46, "relaxation_energy_eV": 0.28, "mean_phonon_energy_meV": 15, "huang_rhys_factor": 19.1, "classical_barrier_to_nonradiative_capture_eV": 1.21, "emission_peak_if_radiative_eV": 1.17, "emission_width_at_300_K_eV": 0.29}}, "bader_charges": {"method": "Bader's partition of r²SCAN+rVV10's density in our DFT code, on VASP's structures and spins, in units of e. They are usually much smaller than formal charges.", "by_the_cell's_charge": {"+1": {"guest": 1.21, "atom_that_it_replaces": 0.6, "nearest_neighbours": [{"element": "Te", "count": 4, "mean_charge": -0.66, "in_the_perfect_crystal": -0.6}]}, "0": {"guest": 1.02, "atom_that_it_replaces": 0.6, "nearest_neighbours": [{"element": "Te", "count": 4, "mean_charge": -0.69, "in_the_perfect_crystal": -0.6}]}, "−1": {"guest": 1.02, "atom_that_it_replaces": 0.6, "nearest_neighbours": [{"element": "Zn", "count": 1, "mean_charge": 0.24, "in_the_perfect_crystal": 0.6}, {"element": "Te", "count": 4, "mean_charge": -0.68, "in_the_perfect_crystal": -0.6}]}}}, "second_code": {"method": "Our DFT code repeated the stable states in r²SCAN+rVV10 as single points on VASP's structures and spins, with its own PAW files and its own energies of the elements. It then searched each for a lower electronic state, with the spin free and the atoms held. The structures, the band edges, any change in a larger supercell and any hydrogen-like estimate are taken from the first calculation, so those aren't checked.", "levels_above_valence_band": {"(+1/0)": {"VASP_eV": 1.46, "dft_eV": 1.46, "difference_as_percent_of_the_gap": 0.3}, "(0/−1)": {"VASP_eV": 2.05, "dft_eV": 2.05, "difference_as_percent_of_the_gap": 0.1}}, "formation_energy_from_the_elements_in_mid_gap": {"VASP_eV": 2.22, "dft_eV": 2.2, "difference_as_percent": -0.5}, "search_by_charge": {"+1": "It found no state more than 0.05 eV lower.", "0": "It found no state more than 0.05 eV lower.", "−1": "It found no state more than 0.05 eV lower."}}}, "HSE06": {"method": {"name": "HSE06 supercell at one k-point, with the atoms relaxed from where r²SCAN+rVV10 left them after a search in PBEsol, and also from where the other hybrid did, and from the structures that were supplied afterwards, and corrected for its size, with r²SCAN+rVV10's changes of energy in a larger supercell of 128 atoms", "program": "Our DFT code, after the semilocal runs in VASP 6.6.1, with our own scripts for the search, the relaxations and the size correction", "known_error": "As it's run here, against 33 measured levels of 4d and 5d metals on a site (21 in Si or Ge), this method was 0.12 eV off on average, or 10% of the gap (32% at worst), and mostly too high, where guessing mid-gap is 26% off. Any that it didn't find in the gap (6) count as at its edge. That passed our mark. The tests of the method as it's run here weren't blind: the calculation, and our rules for which values count, were refined after results on those cases had been seen, though nothing was fitted to them."}, "values": {"host_band_gap_eV": 2.32, "stable_charges": [1, 0, -1], "transition_levels": [{"charges": "+1/0", "above_valence_band_eV": 1.4, "below_conduction_band_eV": 0.92}, {"charges": "0/-1", "above_valence_band_eV": 2.18, "below_conduction_band_eV": 0.15}], "capture_of_a_carrier": {"charge_before": 0, "captures": "hole", "zero_phonon_line_eV": 1.4, "relaxation_energy_eV": 0.28, "mean_phonon_energy_meV": 16, "huang_rhys_factor": 18.1, "classical_barrier_to_nonradiative_capture_eV": 1.1, "emission_peak_if_radiative_eV": 1.12, "emission_width_at_300_K_eV": 0.29}}}, "DD-RSH-CAM": {"method": {"name": "DD-RSH-CAM supercell at one k-point, with the atoms relaxed from where r²SCAN+rVV10 left them after a search in PBEsol, and from the structures that were supplied afterwards, and corrected for its size, with r²SCAN+rVV10's changes of energy in a larger supercell of 128 atoms", "program": "Our DFT code, after the semilocal runs in VASP 6.6.1, with our own scripts for the search, the relaxations and the size correction", "known_error": "As it's run here, against 31 measured levels of 4d and 5d metals on a site (21 in Si or Ge), this method was 0.17 eV off on average, or 13% of the gap (32% at worst), and mostly too high, where guessing mid-gap is 25% off. Any that it didn't find in the gap (6) count as at its edge. That passed our mark. It gave no value for 2 more. The tests of the method as it's run here weren't blind: the calculation, and our rules for which values count, were refined after results on those cases had been seen, though nothing was fitted to them."}, "values": {"host_band_gap_eV": 2.81, "stable_charges": [1, 0, -1, -3], "further_charges_may_be_stable": true, "transition_levels": [{"charges": "+1/0", "above_valence_band_eV": 1.57, "below_conduction_band_eV": 1.23}, {"charges": "0/-1", "above_valence_band_eV": 2.42, "below_conduction_band_eV": 0.39}, {"charges": "-1/-3", "above_valence_band_eV": 2.79, "below_conduction_band_eV": 0.02}]}}}, "formation_energy_from_the_elements_in_mid_gap": {"about": "The guest comes from its element at 0 K, and any atom that it replaces returns to its own, so no compound limits their chemical potentials. The Fermi level is in the middle of HSE06's gap, and each method has its own lowest charge there. The elements have r²SCAN's structures and magnetic orders in each method, but for weak moments and moves worth under 0.05 eV, and any change that r²SCAN found in a larger supercell is added in each. Unless it's noted otherwise, the r²SCAN and rev-vdW-DF2 values are VASP's, shifted by our DFT code's difference from it on single points in r²SCAN. The HSE06 value comes from the same code and supercells as its levels, with no dispersion forces. The rev-vdW-DF2 value comes from single points in VASP on r²SCAN's structures and spins, at each charge within 0.5 eV of the lowest in r²SCAN. HSE06's and rev-vdW-DF2's formation energies haven't been checked against measurements. HSE06's value rests on elemental Nb, and a hybrid is poorly suited to a metal with partly filled d bands.", "r²SCAN+rVV10": {"program": "VASP, shifted towards our DFT code", "charge": 1, "energy_eV": 2.2}, "HSE06": {"program": "our DFT code", "charge": 1, "energy_eV": 2.27, "by_charge_with_fermi_level_at_valence_band_top_eV": {"+1": 1.11, "0": 2.51, "−1": 4.68}}, "rev-vdW-DF2": {"program": "VASP, shifted towards our DFT code", "charge": 1, "energy_eV": 2.65}, "agreement": {"on_the_sign": "they agree", "spread_eV": 0.45, "spread_as_percent_of_the_mean_size": 19}}, "explaining_quantities": {"about": "These are for the first supercell, and the charges that came out stable, except those whose energy is only an estimate. Each functional relaxes from the last one's structure, and stops once it's predicted to gain under 8 meV more (16 in r²SCAN, after its first step), so distances may be a few hundredths of an Å off its own minimum, or still the last one's. One k-point can split bonds that should be equal, by as much as 6% for a soft centre in a narrow gap, and so a splitting of that size doesn't show a real distortion. A guest's move off its site may be false too. Orbitals are Kohn–Sham ones at the supercell's one k-point, which misses the band edges, and count from that functional's own valence-band top with no correction for the cell's charge, so they aren't transition levels. The nearest atoms needn't all be bonded.", "host_band_edges_on_r²SCAN+rVV10's_structure_with_the_mean_potentials_aligned": {"r²SCAN+rVV10": {"valence_band_top_eV": 0.0, "conduction_band_bottom_eV": 1.84}, "HSE06": {"valence_band_top_eV": -0.28, "conduction_band_bottom_eV": 2.05}}, "host_static_permittivity_in_r²SCAN_principal_values": [10.3, 10.3, 10.3], "r²SCAN+rVV10": {"moments_and_shares": "within VASP's atomic spheres", "nearest_atoms_of_the_replaced_atom_Å": {"Te": [2.63, 2.63, 2.64, 2.64]}, "by_charge": {"+1": {"nearest_atoms_Å": {"Te": [2.74, 2.74, 2.75, 2.75]}, "guest_off_its_site_Å": 0.1, "largest_move_of_a_host_atom_Å": 0.16, "the_cell's_moment_μB": 2, "moment_on_the_guest_μB": 1.45, "highest_filled_orbital": {"eV": 0.0, "percent_on_the_guest": 62}, "lowest_empty_orbital": {"eV": 1.41, "percent_on_the_guest": 67}}, "0": {"nearest_atoms_Å": {"Te": [2.75, 2.75, 2.76, 2.76]}, "guest_off_its_site_Å": 0.18, "largest_move_of_a_host_atom_Å": 0.28, "the_cell's_moment_μB": 3, "moment_on_the_guest_μB": 1.86, "highest_filled_orbital": {"eV": 1.13, "percent_on_the_guest": 68}, "lowest_empty_orbital": {"eV": 1.92, "percent_on_the_guest": 63}}, "-1": {"no_atom_moved_in_this_functional": true, "nearest_atoms_Å": {"Zn": [2.65], "Te": [2.73, 2.78, 2.78, 2.83]}, "guest_off_its_site_Å": 0.42, "largest_move_of_a_host_atom_Å": 1.82, "the_cell's_moment_μB": 2, "moment_on_the_guest_μB": 1.38, "highest_filled_orbital": {"eV": 0.77, "percent_on_the_guest": 27}, "lowest_empty_orbital": {"eV": 1.78, "percent_on_the_guest": 63}}}}, "HSE06": {"moments_and_shares": "Hirshfeld's and Voronoi's, in our DFT code", "nearest_atoms_of_the_replaced_atom_Å": {"Te": [2.63, 2.63, 2.64, 2.64]}, "by_charge": {"+1": {"nearest_atoms_Å": {"Te": [2.72, 2.72, 2.73, 2.73]}, "guest_off_its_site_Å": 0.09, "largest_move_of_a_host_atom_Å": 0.13, "the_cell's_moment_μB": 2, "moment_on_the_guest_μB": 1.68, "highest_filled_orbital": {"eV": -0.14, "percent_on_the_guest": 38}, "lowest_empty_orbital": {"eV": 1.95, "percent_on_the_guest": 52}}, "0": {"no_atom_moved_in_this_functional": true, "nearest_atoms_Å": {"Te": [2.75, 2.75, 2.76, 2.76]}, "guest_off_its_site_Å": 0.18, "largest_move_of_a_host_atom_Å": 0.28, "the_cell's_moment_μB": 3, "moment_on_the_guest_μB": 2.29, "highest_filled_orbital": {"eV": 1.08, "percent_on_the_guest": 54}, "lowest_empty_orbital": {"eV": 2.49, "percent_on_the_guest": 49}}, "-1": {"nearest_atoms_Å": {"Zn": [2.65], "Te": [2.71, 2.77, 2.79, 2.82]}, "guest_off_its_site_Å": 0.44, "largest_move_of_a_host_atom_Å": 1.82, "the_cell's_moment_μB": 2, "moment_on_the_guest_μB": 1.66, "highest_filled_orbital": {"eV": 0.9, "percent_on_the_guest": 22}, "lowest_empty_orbital": {"eV": 2.36, "percent_on_the_guest": 48}}}}, "DD-RSH-CAM": {"moments_and_shares": "Hirshfeld's and Voronoi's, in our DFT code", "nearest_atoms_of_the_replaced_atom_Å": {"Te": [2.63, 2.63, 2.64, 2.64]}, "by_charge": {"+1": {"nearest_atoms_Å": {"Te": [2.72, 2.72, 2.73, 2.73]}, "guest_off_its_site_Å": 0.09, "largest_move_of_a_host_atom_Å": 0.13, "the_cell's_moment_μB": 2, "moment_on_the_guest_μB": 1.7, "highest_filled_orbital": {"eV": -0.2, "percent_on_the_guest": 16}, "lowest_empty_orbital": {"eV": 2.27, "percent_on_the_guest": 51}}, "0": {"nearest_atoms_Å": {"Te": [2.73, 2.73, 2.74, 2.74]}, "guest_off_its_site_Å": 0.21, "largest_move_of_a_host_atom_Å": 0.29, "the_cell's_moment_μB": 3, "moment_on_the_guest_μB": 2.29, "highest_filled_orbital": {"eV": 1.08, "percent_on_the_guest": 52}, "lowest_empty_orbital": {"eV": 2.85, "percent_on_the_guest": 47}}, "-1": {"nearest_atoms_Å": {"Zn": [2.67], "Te": [2.71, 2.78, 2.78, 2.8]}, "guest_off_its_site_Å": 0.45, "largest_move_of_a_host_atom_Å": 1.83, "the_cell's_moment_μB": 2, "moment_on_the_guest_μB": 1.71, "highest_filled_orbital": {"eV": 1.09, "percent_on_the_guest": 23}, "lowest_empty_orbital": {"eV": 2.74, "percent_on_the_guest": 46}}, "-3": {"nearest_atoms_Å": {"Te": [2.54, 2.9, 2.9, 2.9], "Zn": [2.62, 2.63, 2.63]}, "guest_off_its_site_Å": 0.94, "largest_move_of_a_host_atom_Å": 1.64, "the_cell's_moment_μB": 0, "highest_filled_orbital": {"eV": 0.98, "percent_on_the_guest": 33}, "lowest_empty_orbital": {"eV": 3.0, "percent_on_the_guest": 37}}}}}, "structure": {"host": {"relaxed_in": "r²SCAN+rVV10", "relaxed_by": "our DFT code", "cell": {"a": 6.081}, "sites": [["Zn", "4a", 0, 0, 0], ["Te", "4c", 0.25, 0.25, 0.25]], "starting_structure": "a measured one from the Crystallography Open Database"}, "defect_in_r²SCAN+rVV10": {"supercell_vectors_Å": [[9.122, 0.0, -9.122], [0.0, 9.122, -9.122], [9.122, 9.122, 0.0]], "the_16_nearest_atoms_from_the_guest_by_charge_Å": {"+1": [["Te", -1.61, -1.52, 1.62], ["Te", 1.63, -1.52, -1.6], ["Te", 1.56, 1.64, 1.56], ["Te", -1.55, 1.66, -1.55], ["Zn", -0.02, -2.99, -3.08], ["Zn", -3.08, -2.99, -0.03], ["Zn", 0.05, -2.99, 3.1], ["Zn", 3.1, -2.99, 0.05], ["Zn", -3.06, 0.07, -3.06], ["Zn", 3.08, 0.06, 3.08], ["Zn", 3.1, 0.14, -3.08], ["Zn", -3.08, 0.14, 3.1], ["Zn", 0.05, 3.17, -3.06], ["Zn", -3.06, 3.17, 0.05], ["Zn", 3.08, 3.17, -0.03], ["Zn", -0.02, 3.17, 3.08]], "0": [["Te", 1.65, 1.43, 1.66], ["Te", -1.7, 1.35, -1.69], ["Te", 1.46, -1.71, -1.59], ["Te", -1.59, -1.71, 1.47], ["Zn", 3.02, 2.89, -0.05], ["Zn", -0.06, 2.9, 3.03], ["Zn", -0.07, 2.87, -3.11], ["Zn", -3.11, 2.86, -0.07], ["Zn", 2.99, -0.17, -3.09], ["Zn", -3.1, -0.17, 2.99], ["Zn", 3.06, -0.25, 3.07], ["Zn", 2.98, -3.21, -0.06], ["Zn", -0.06, -3.21, 2.99], ["Zn", -0.06, -3.21, -3.1], ["Zn", -3.1, -3.21, -0.06], ["Zn", -3.16, -0.23, -3.16]], "-1": [["Zn", 1.68, -1.14, 1.7], ["Te", 1.51, 1.65, 1.56], ["Te", 1.32, -1.7, -1.75], ["Te", -1.76, -1.7, 1.33], ["Te", -1.79, 1.26, -1.79], ["Zn", 2.77, 3.03, -0.27], ["Zn", -0.32, 3.03, 2.83], ["Zn", 2.76, -0.15, -3.32], ["Zn", -3.32, -0.14, 2.78], ["Zn", -0.29, 2.84, -3.28], ["Zn", -3.28, 2.84, -0.29], ["Zn", 2.89, -3.29, -0.34], ["Zn", -0.36, -3.29, 2.89], ["Zn", -0.26, -3.13, -3.28], ["Zn", -3.3, -3.13, -0.25], ["Te", 4.28, -1.71, 1.23]]}}}, "notes": {"on all the methods": ["Charges from +3 to −3 were calculated, in a supercell of 54 atoms whose images lie 12.9 Å apart. There, at one mean-value k-point, away from Γ, VASP relaxed 52 defect structures with PBEsol, and then, with r²SCAN+rVV10, the best at each charge that the defect held. A relaxation stops, often at its first step in the second functional, once it is predicted to gain under 4 meV more in the first or 8 meV in the second (16 after its first step), and that gain is counted. One that runs out of steps may have up to 50 meV left. The size correction (after Kumagai and Oba) uses a static permittivity of 10.3. Of the structures in PBEsol, 20 began from random distortions, at charges of +3, +2, +1, 0 and −1. Where PBEsol left other forms near the best there, the lowest few were relaxed in r²SCAN+rVV10 too. That stage found no clearly lower state that is counted. After all that, three more structures were supplied, since other runs of ours suggested a lower state or a further stable charge. At −2 and −3 there were two from an earlier pass of this study, which only a hybrid had reached. At −1 there was one that we had relaxed from the structure that was supplied at the next charge. Each was relaxed in r²SCAN+rVV10 in the first supercell and, if it was sound there, in the larger one, which decides. That lowered r²SCAN+rVV10's own state by 0.23 eV at −1, 0.92 eV at −2 and 1.82 eV at −3.", "Only the nearest neighbours are listed, so longer bonds may be left out.", "Every value leaves out spin–orbit coupling, which in r²SCAN+rVV10 narrows the host's gap by 0.27 eV (15%).", "The host was relaxed with its symmetry kept. On a coarser k-mesh that both codes took, VASP's gap with the supercell's PAW files differs from our DFT code's in HSE06 by −0.140 eV (−6.0%), and in DD-RSH-CAM by −0.109 eV (−3.9%). The conduction-band bottom is set by our DFT code's gap, so depths below it from VASP's cells would change by as much against VASP's own.", "DD-RSH-CAM's share of exact exchange comes from the electronic permittivity in r²SCAN, and wasn't made self-consistent. Fitted to the screening in the random-phase approximation on r²SCAN's bands, its inverse range is 1.19 Å⁻¹.", "The search can still miss a lower structure. In 91 settled defects of a random sample, twelve further random starting structures at each charge that they held lowered the least energy at some Fermi level by over 0.1 eV in 11, in r²SCAN's first supercell. The median of those falls was 0.4 eV (17% of the gap), and the largest 1.9 eV. Counting unstable charges too, 27 of 424 states fell by over 0.1 eV. This record's values include no such further random structures.", "To scale any error here, 0.1 eV is 4.3% of this crystal's gap in HSE06. The tests and other runs of ours that the methods' notes cite mostly used earlier builds of the programs."], "on r²SCAN+rVV10": ["Aligned by the mean electrostatic potential, HSE06's valence-band top lies 0.28 eV below r²SCAN+rVV10's, and its conduction-band bottom 0.21 eV above r²SCAN+rVV10's, whose gap is 1.84 eV with the supercell's settings. Unless it is said below, a deep level stays put while those edges move, so its depth changes by that edge's shift.", "With r²SCAN+rVV10, VASP also relaxed the states that are stable or nearly so in a larger supercell, of 128 atoms whose images lie 17.2 Å apart, and corrected them likewise. That changed their energies by +0.03 eV at +2, +0.02 eV at +1, +0.05 eV at 0, +0.08 eV at −1, +0.21 eV at −2 and +0.34 eV at −3. The results include those changes, while the structures and the relaxation that follows a capture are the first cell's. Any other charge takes the change of the nearest one that was repeated. Counting from the valence-band top, the first cell alone gave (+1/0) at 1.42 eV; (0/−1) at 2.02 eV; (−1/−2) at 2.23 eV; (−2/−3) at 2.23 eV.", "At a charge of +1, with two unpaired electrons and 87% of the atoms' spin on one Nb, it has 4 Te at 2.75 Å, where Zn had 4 Te at 2.63 Å. At a charge of 0, with three unpaired electrons and 85% of the atoms' spin on one Nb, it has 4 Te at 2.75 Å, where Zn had 4 Te at 2.63 Å. At a charge of −1, with two unpaired electrons and 85% of the atoms' spin on one Nb, it has 1 Zn at 2.65 Å and 4 Te at 2.73 to 2.83 Å, where Zn had 4 Te at 2.63 Å, and lies 0.4 Å off the site, and one Zn atom has moved 1.8 Å towards the defect's site.", "At a charge of −3 it or the atoms near it can rearrange, but the best such structure that was found misses being stable by 0.07 eV where it comes nearest: it has 4 Te at 2.55 to 2.95 Å and 3 Zn at 2.60 Å, where Zn had 4 Te at 2.63 Å, and lies 0.9 Å off the site, and 3 Zn atoms have moved 1.5 to 1.6 Å towards the defect's site.", "At a charge of 0 the defect can capture a hole from the valence-band top, which frees 1.46 eV. The atoms then move, by 5.2 amu^½ Å in mass-weighted distance, and give 0.28 eV to phonons, so the emission peaks at 1.17 eV. Of that relaxation, 0.07 eV is the correction for the cell's size, mostly for the ions' polarisation beyond it. The motion and its forces are only those within the cell. By the forces that set off that motion, the phonons' mean energy is 15 meV, and so the Huang–Rhys factor is 19. That makes the band 0.15 eV wide at half its height in the cold, and 0.29 eV at 300 K. The two states' parabolas cross 1.2 eV up, which is the classical barrier to capture without light. Any error in HSE06's gap passes into these energies. Stiff modes rule the phonons' mean energy, so the Huang–Rhys factor is a lower bound. This isn't the light of a transition within Nb's own d or f shells, which wasn't calculated. In our tests of an earlier version of this method in GaN, emission peaks were 0.15 to 0.9 eV too low, or 4 to 26% of its gap.", "Where Nb has a partly filled d or f shell, its levels are less sure, since r²SCAN misplaces such a shell.", "The size correction reaches 1.6 eV in the first supercell, so the energy at a charge of +3 is less sure.", "The chemical potentials rest on energies at 0 K in r²SCAN+rVV10, by our DFT code, of the elements, the host and any competing phases, each relaxed within its symmetry and searched for lower magnetic states in small cells. Those phases were picked from lists of known and predicted crystals by earlier calculations and learned potentials' estimates, so one may have been missed. Unmeasured cells that seem to be only the host with a little of the guest weren't counted."], "on HSE06": ["Our DFT code then relaxed the perfect cell and twelve of the defect's structures in HSE06, on the same lattice but without dispersion forces. The perfect cell's atoms hardly moved. The valence-band top is the perfect cell's highest level, moved by HSE06's step from its k-point to the true top, and the gap of 2.3 eV is HSE06's by our DFT code.", "At each structure's end our DFT code searched for a lower electronic state, with the net spin free. The atoms were held in that search, so it can miss a state that is lower only once they have moved. For the states that count it found none more than 0.03 eV lower.", "At a charge of −2 the defect was also relaxed from the structure and spin that it has in DD-RSH-CAM, which gave the state that counts, whose gain on relaxing is from there. At a charge of −3 the defect was also relaxed from the structure and spin that it has in DD-RSH-CAM, which gave the state that counts, whose gain on relaxing is from there. Last, this hybrid relaxed the defect straight from each supplied structure. At −1 that gave the state that counts, whose gain on relaxing is from there. At −2 and −3 that gave no clearly lower state that is counted.", "With r²SCAN+rVV10, VASP also relaxed the states that are stable or nearly so in a larger supercell, of 128 atoms whose images lie 17.2 Å apart, and corrected them likewise. That changed their energies by +0.03 eV at +2, +0.02 eV at +1, +0.05 eV at 0, +0.08 eV at −1, +0.21 eV at −2 and +0.34 eV at −3. HSE06 wasn't run in that cell, and its energies at those charges are given the same changes. Any other charge takes the change of the nearest one that was repeated.", "As the Fermi level rises through the gap, the defect's charge goes from +1 to 0, then −1. (+1/0) lies 1.40 eV above the valence-band top and 0.92 eV below the conduction-band bottom. (0/−1) lies 2.18 eV above the valence-band top and 0.15 eV below the conduction-band bottom.", "Counting from the valence-band top, the study from r²SCAN+rVV10's energies, in the same gap, has (+1/0) at 1.46 eV; (0/−1) at 2.05 eV.", "At a charge of +1, with two unpaired electrons and 84% of the atoms' spin on one Nb, it has 4 Te at 2.72 Å, where Zn had 4 Te at 2.63 Å. At a charge of 0, with three unpaired electrons and 76% of the atoms' spin on one Nb, it has 4 Te at 2.75 Å, where Zn had 4 Te at 2.63 Å. At a charge of −1, with two unpaired electrons and 81% of the atoms' spin on one Nb, it has 1 Zn at 2.65 Å and 4 Te at 2.71 to 2.82 Å, where Zn had 4 Te at 2.63 Å, and lies 0.4 Å off the site, and one Zn atom has moved 1.8 Å towards the defect's site.", "At a charge of −3 it can rearrange, but the best such structure that was found misses being stable by 0.34 eV where it comes nearest: it has 4 Te at 2.53 to 2.93 Å and 3 Zn at 2.61 Å, where Zn had 4 Te at 2.63 Å, and lies 1.0 Å off the site, and 3 Zn atoms have moved 1.5 to 1.6 Å towards the defect's site.", "The defect's own relaxation in HSE06 gained 0.01 eV at +3, 0.02 eV at +2, 0.02 eV at +1, 0.00 eV at 0, 0.01 eV at −1, 0.03 eV at −2 and 0.05 eV at −3.", "At a charge of 0 the defect can capture a hole from the valence-band top, which frees 1.40 eV. The atoms then move, by 5.2 amu^½ Å in mass-weighted distance, and give 0.28 eV to phonons, so the emission peaks at 1.12 eV. Of that relaxation, 0.06 eV is the correction for the cell's size, mostly for the ions' polarisation beyond it. The motion and its forces are only those within the cell. By the forces that set off that motion, the phonons' mean energy is 16 meV, and so the Huang–Rhys factor is 18. That makes the band 0.16 eV wide at half its height in the cold, and 0.29 eV at 300 K. The two states' parabolas cross 1.1 eV up, which is the classical barrier to capture without light. Any error in HSE06's gap passes into these energies. Stiff modes rule the phonons' mean energy, so the Huang–Rhys factor is a lower bound. This isn't the light of a transition within Nb's own d or f shells, which wasn't calculated. This hybrid's light, as it's calculated here, wasn't checked against measurement.", "Where Nb has a partly filled d or f shell, its levels are less sure, since its starting structures and spins come mostly from semilocal functionals, and a hybrid too can misplace such a shell."], "on DD-RSH-CAM": ["Our DFT code then relaxed the perfect cell and eleven of the defect's structures in DD-RSH-CAM, on the same lattice but without dispersion forces. The perfect cell's atoms hardly moved. The valence-band top is the perfect cell's highest level, moved by DD-RSH-CAM's step from its k-point to the true top, and the gap of 2.8 eV is DD-RSH-CAM's by our DFT code. DD-RSH-CAM's share of exact exchange falls from 100% at short range to 13% at long range, which is the inverse of the crystal's electronic permittivity, and is half way between at 0.4 Å.", "At each structure's end our DFT code searched for a lower electronic state, with the net spin free. The atoms were held in that search, so it can miss a state that is lower only once they have moved. For the states that count it found none more than 0.03 eV lower.", "Last, this hybrid relaxed the defect straight from each supplied structure. At −1 and −3 that gave the state that counts, whose gain on relaxing is from there. At −2 that gave no clearly lower state that is counted.", "With r²SCAN+rVV10, VASP also relaxed the states that are stable or nearly so in a larger supercell, of 128 atoms whose images lie 17.2 Å apart, and corrected them likewise. That changed their energies by +0.03 eV at +2, +0.02 eV at +1, +0.05 eV at 0, +0.08 eV at −1, +0.21 eV at −2 and +0.34 eV at −3. DD-RSH-CAM wasn't run in that cell, and its energies at those charges are given the same changes. Any other charge takes the change of the nearest one that was repeated.", "It takes more than one electron at once, but there the charge −2 lies 0.01 eV higher, so near that a negative U isn't shown.", "Counting from the valence-band top, the study from r²SCAN+rVV10's energies, in HSE06's gap of 2.3 eV, has (+1/0) at 1.46 eV; (0/−1) at 2.05 eV. That puts (+1/0) 0.87 eV and (0/−1) 0.27 eV below HSE06's conduction-band bottom.", "At a charge of +1, with two unpaired electrons and 84% of the atoms' spin on one Nb, it has 4 Te at 2.72 Å, where Zn had 4 Te at 2.63 Å. At a charge of 0, with three unpaired electrons and 76% of the atoms' spin on one Nb, it has 4 Te at 2.73 Å, where Zn had 4 Te at 2.63 Å. At a charge of −1, with two unpaired electrons and 81% of the atoms' spin on one Nb, it has 1 Zn at 2.67 Å and 4 Te at 2.71 to 2.80 Å, where Zn had 4 Te at 2.63 Å, and lies 0.4 Å off the site, and one Zn atom has moved 1.8 Å towards the defect's site. At a charge of −3, it has 4 Te at 2.54 to 2.90 Å and 3 Zn at 2.63 Å, where Zn had 4 Te at 2.63 Å, and lies 0.9 Å off the site, and 3 Zn atoms have moved 1.5 to 1.6 Å towards the defect's site.", "The defect's own relaxation in DD-RSH-CAM gained 0.02 eV at +3, 0.04 eV at +2, 0.03 eV at +1, 0.01 eV at 0, 0.04 eV at −1, 1.04 eV at −2 and 0.01 eV at −3.", "Of that relaxation, 0.06 eV is the correction for the cell's size, mostly for the ions' polarisation beyond it. The motion and its forces are only those within the cell. By the forces that set off that motion, the phonons' mean energy is 15 meV, and so the Huang–Rhys factor is 19. That makes the band 0.16 eV wide at half its height in the cold, and 0.29 eV at 300 K. The two states' parabolas cross 1.4 eV up, which is the classical barrier to capture without light. Any error in DD-RSH-CAM's gap passes into these energies. Stiff modes rule the phonons' mean energy, so the Huang–Rhys factor is a lower bound. This isn't the light of a transition within Nb's own d or f shells, which wasn't calculated. This hybrid's light, as it's calculated here, wasn't checked against measurement.", "Where Nb has a partly filled d or f shell, its levels are less sure, since its starting structures and spins come mostly from semilocal functionals, and a hybrid too can misplace such a shell. That near the conduction-band bottom, and at so high a charge, (−1/−3) may not lie in the gap at all, given the error of the correction for the cell's size."]}, "run_times": ["HSE06 single point, with a search for lower states, in our DFT code, 2 runs (54 atoms): 242 to 269 s each on 8 vCPUs (AMD EPYC).", "HSE06 relaxation, with a search for lower states, in our DFT code, 13 runs (54 atoms): 138 to 4,135 s each on 8 vCPUs (AMD EPYC, Intel Xeon).", "HSE06 band edges of the host in our DFT code (2 atoms): 6 s on 16 vCPUs (AMD EPYC).", "DD-RSH-CAM single point, with a search for lower states, in our DFT code, 2 runs (54 atoms): 356 to 371 s each on 8 vCPUs (AMD EPYC).", "DD-RSH-CAM relaxation, with a search for lower states, in our DFT code, 14 runs (54 atoms): 108 to 3,915 s each on 8 vCPUs (AMD EPYC, Intel Xeon).", "DD-RSH-CAM band edges of the host in our DFT code (2 atoms): 7 s on 16 vCPUs (AMD EPYC).", "HSE06 relaxation, with a search for lower states, in our DFT code (54 atoms): 21 s on one H100.", "DD-RSH-CAM relaxation, with a search for lower states, in our DFT code (54 atoms): 33 s on one H100.", "HSE06 single point of a reference in our DFT code, 2 runs (1 to 2 atoms): 15 to 20 s each on 8 vCPUs (AMD EPYC).", "r²SCAN+rVV10 single point, with a search for lower states, in our DFT code, 4 runs (54 atoms): 56 to 237 s each on 8 vCPUs (AMD EPYC, AMD EPYC 9755, Intel Xeon).", "r²SCAN+rVV10 single point of a reference in our DFT code, 2 runs (1 to 2 atoms): 4 to 6 s each on 8 vCPUs (AMD EPYC)."]}